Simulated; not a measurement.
{"film": "amorphous Ga–Zn oxide (Ga:Zn = 1:5)", "defect": "an oxygen vacancy", "series": "Oxygen vacancies in amorphous Ga–Zn oxide (Ga:Zn = 1:5), from site to site", "method": "Plane-wave PAW DFT in our DFT code, at the one k-point (¼, ¼, ¼) and at the film's own fixed lattice. r²SCAN found the structures, with the middle of a smooth cutoff at 330 eV in the searches and then at 540 eV. HSE06, DD-PBE0 and HISS are single points at those structures, at 510 eV. DD-PBE0 has 1/ε∞ = 0.288 of exact exchange, by the film's calculated ε∞, and HISS is a double range-separated hybrid. An even number of electrons was relaxed without spin, and then tested for a lower magnetic state in r²SCAN, but in the hybrids only at saddles with a narrow gap. \"HSE06, relaxed\" is no single point, but has each structure converged again in HSE06. At each charge DFT relaxed starting structures about the site, and for a full shell that stayed there a learned potential proposed more. The lowest form at the site was taken, which needn't be the lowest in the cell. Where hops were searched, it then settled, step by step, into any lower minimum that it reaches with its electrons kept, either over less than 0.2 eV or, if that minimum is no hop away, by a way no higher than its lowest hop. Values are for the settled form unless they say otherwise. A vacancy lies at that O site of the perfect film which is left over when all O are matched to those by the least movement, so it can move while trapped electrons stay on some of the same metals. An ionised one often settles at another site, and its main level then includes that move. Annealing, which wasn't done, would let an ionised one find lower sites and the glass close up further about it, and so raise its levels. A formation energy has the Fermi level at the conduction edge, counts O from ½O₂ and H from ½H₂ at rest, and has Kumagai and Oba's correction for a charge's images. A level (q/q′) is the Fermi level at which those charges tie. Levels are counted from the same method's conduction edge in the perfect cell, with its atoms at rest, so a negative one is in the gap and a positive one in the band. That edge is at Γ, from a 2×2×2 mesh. Electrons that spread over more than a quarter of the atoms are the band's, and give no value. Atoms' shares and charges, lengths and harmonic wavenumbers are r²SCAN's. A free energy adds the ideal gas and three modes for each atom that comes or goes, and no other change in the film's vibrations or edges. To see whether the glass itself had relaxed, each full shell's form was undone, with any missing O put back in the best of up to 25 holes. A form one hop away wasn't, and may include such a gain. It's the end of one of the lowest few hops, and others may end lower. In, Ga and Zn count as bonded to O within 2.65, 2.35 and 2.5 Å, and to H within 2.45, 2.2 and 2.25. A bond to O is broken or made if it passes that by 0.15 Å on both sides. Coordinates are in Å from the O, the vacant site, the H or the middle of two H.", "film's_making": "The film is modelled by 7 cubic, periodic and stoichiometric cells of 150 atoms, with no surface and no hydrogen of their own. A learned potential cooled each from a melt, at 30 K/ps from 1,900 to 700 K, at no pressure. Most compositions were cooled more slowly, but those like this one then tend to crystallise. 1 more of this film's cells was dropped for beginning to crystallise. r²SCAN relaxed the cells to zero pressure, though a cube keeps a shear stress of about 1 GPa, and aged them: it put a vacancy (neutral, and +2) or a proton at each O, or a hydride beside each metal atom, relaxed, undid that and relaxed again, and kept any form that was over 0.04 eV lower with no O–O or metal–metal bond. A wider search can still find lower ones. A sputtered or ALD film isn't made so, and its structure may differ.", "known_errors": "At 34 sites r²SCAN's search was repeated with twice the effort and another seed. Of their 60 forms, 49 kept their energy within 0.05 eV. Seven came out lower, by up to 0.4 eV (about 30% of r²SCAN's gap), and four higher, by up to 0.75. Forms in five compositions were relaxed again in cells eight times as large, in r²SCAN at the lower cutoff and with no new search. Some bare vacancies then gave their electrons to the band, and fell by 0.4 to 1.5 eV (30% of r²SCAN's gap or more), so the small cell can hold forms that a film wouldn't. They were all three neutral ones whose filled level lay within 0.3 eV of the conduction edge, three of 13 from there to 0.7, and seven of nine at +1 within 0.6, but none of 13 deeper forms. With electrons kept at the defect, 39 levels moved by 0.05 eV (root mean square; 4% of that gap), and 81 formation energies by 0.06, but 20 others, in which more than five atoms move over 0.5 Å, by 0.18 (15%). At the same structures, 16 r²SCAN levels differed in VASP by 0.04 eV, and 40 formation energies by 0.07 (root mean squares; 3 and 5% of the gap). From each method's conduction edge, 29 levels lay on average 0.57 eV higher in r²SCAN than in the RPA with G₀W₀'s edge, and 0.40 higher in HSE06 (19 and 14% of G₀W₀'s gap). DD-PBE0's and HISS's differed from the RPA's by 2 and 5% of it (root mean squares), though their gaps are 17% wider. Where the ionised vacancy barely stays at its site, how far it settles depends on the search. ", "lab_check": "We found no measured thermodynamic level or formation energy of this defect in an amorphous film, so those and their trends with composition are unchecked. In crystalline ZnO, each method makes the vacancy deep, with no stable +1 charge, as is observed. Its filled level's depth there was 32% (1.0 eV) less than its absorption peak's energy in HSE06, which misses our bar of 0.8 eV, and 9 to 11% less in DD-PBE0 and HISS. With no bar set, 53 neutral vacancies' filled levels in amorphous InGaZnO₄ were compared with the mean optical depths of states in two sorts of transistor, which were put down to vacancies only by comparison with DFT. On average HSE06's were 17 and 31% too shallow, DD-PBE0's 36 and 13% too deep, and HISS's within 15%. HSE06's gap of amorphous InGaZnO₄ is 21% under measured ones, and DD-PBE0's and HISS's are 8 to 9% over.", "cell": {"atoms": "Ga12 Zn60 O78", "side_Å": 12.29, "film's_density_g/cm³": 5.27}, "site": "cell 7, site 147 (Zn4), an O that was chosen at random, apart from its cell's others", "that_O_in_the_perfect_film": {"its_metals_(and_how_many_O_each_has)": "Zn at 1.96 Å (4 O), Zn at 2.00 Å (4 O), Zn at 2.02 Å (4 O), Zn at 2.03 Å (4 O)", "Bader_charge_e": -1.28, "electron's_potential_energy_over_the_mean_at_O_eV": -0.12, "atoms_within_3.5_Å_xyz": "O 0.00 0.00 0.00; Zn -0.05 1.57 -1.17; Zn 0.49 -1.35 -1.39; Zn -1.71 -0.03 1.08; Zn 1.55 -0.31 1.27; O 0.53 -1.41 2.53; O -2.21 -1.93 1.06; O -0.39 -0.76 -3.09; O 2.44 1.41 1.56; O -1.42 0.88 2.81; O -1.84 1.71 -2.14; O 1.26 1.55 -2.62; O -0.49 -3.05 -1.30; O 0.01 3.34 -0.36; O 2.36 -1.48 -1.88"}, "cell's_gap_eV": {"r²SCAN": 1.29, "HSE06": 2.47, "DD-PBE0": 3.54, "HISS": 3.37, "HSE06, relaxed": 2.52}, "calculated_static_permittivity_in_the_correction": 11.1, "charges": [{"charge": "+2", "starting_structures": "28, of which 1 went to another place or bonding", "film's_change": {"furthest_move": "O by 1.17 Å", "move_over_0.5_Å": "2 O and 4 Zn", "bonds_broken": "2 Zn–O", "bonds_made": "3 Zn–O"}, "atoms_within_3.5_Å_xyz": "Zn -0.14 1.47 -1.46; O -0.26 2.34 0.20; Zn -2.12 0.04 1.42; Zn 2.00 -0.62 1.69; Zn 0.68 -1.82 -1.97; O -0.39 -0.39 -2.74; O 0.51 -1.36 2.54; O -2.12 -1.85 1.02; O 2.49 1.24 1.65; Zn 1.57 2.93 0.78; O 2.49 -1.33 -1.99; O -1.53 0.93 2.96; O 1.28 1.69 -2.74; O -0.47 -3.19 -1.35", "formation_energy_eV": {"r²SCAN": 4.27, "HSE06": 4.63, "DD-PBE0": 5.57, "HISS": 5.63, "HSE06, relaxed": 4.66}, "of_which_the_images'_correction_in_r²SCAN_eV": 0.49, "a_lower_form_one_hop_away": {"hop": "the vacancy moves", "barrier_in_r²SCAN_eV": 0.49, "formation_energy_eV": {"r²SCAN": 2.25, "HSE06": 2.58, "DD-PBE0": 3.53, "HISS": 3.53, "HSE06, relaxed": 2.62}}}, {"charge": "+1", "starting_structures": "5, of which 1 gave electrons to the conduction band", "trapped_electrons": {"of_the_highest_filled_level": "Zn with 3 O has 18% (and gains 0.29 e), Zn with 3 O has 17% (and gains 0.25 e), Zn with 3 O has 12% (and gains 0.16 e)", "closest_of_those_metals": "Zn–Zn at 2.94 Å, against 3.04 in the perfect film"}, "film's_change": {"furthest_move": "Zn by 1.05 Å", "move_over_0.5_Å": "7 Zn and 7 O", "bonds_broken": "6 Zn–O", "bonds_made": "6 Zn–O"}, "trapped_electrons'_Kohn–Sham_level_eV": {"r²SCAN": -0.87, "HSE06": -1.59, "DD-PBE0": -2.56, "HISS": -2.19, "HSE06, relaxed": -1.43}, "formation_energy_eV": {"r²SCAN": 4.15, "HSE06": 4.26, "DD-PBE0": 4.75, "HISS": 4.83, "HSE06, relaxed": 4.26}, "of_which_the_images'_correction_in_r²SCAN_eV": 0.09}, {"charge": "0", "starting_structures": "35, of which 1 gave electrons to the conduction band", "trapped_electrons": {"of_the_highest_filled_level": "Zn with 3 O has 15% (and gains 0.45 e), Zn with 3 O has 15% (and gains 0.42 e), Zn with 3 O has 12% (and gains 0.32 e)", "closest_of_those_metals": "Zn–Zn at 2.54 Å, against 3.04 in the perfect film"}, "film's_change": {"furthest_move": "Zn by 1.04 Å", "move_over_0.5_Å": "9 Zn and 7 O", "bonds_broken": "8 Zn–O", "bonds_made": "8 Zn–O"}, "atoms_within_3.5_Å_xyz": "Zn 0.71 0.10 1.05; Zn 0.62 -1.14 -1.17; Zn -0.02 1.39 -1.09; O -0.69 0.91 2.32; O 0.53 -1.42 2.42; Zn -2.28 -0.01 1.82; O 2.22 1.45 1.24; O -0.28 -0.71 -3.00; O -1.80 1.62 -2.05; O -0.45 -2.90 -1.31; O -2.41 -1.82 1.10; O 1.28 1.54 -2.62; O -0.05 3.29 -0.45; O 2.41 -1.63 -1.84; Zn -0.87 -2.72 1.95", "trapped_electrons'_Kohn–Sham_level_eV": {"r²SCAN": -0.86, "HSE06": -1.59, "DD-PBE0": -2.54, "HISS": -2.15, "HSE06, relaxed": -1.54}, "formation_energy_eV": {"r²SCAN": 3.57, "HSE06": 3.42, "DD-PBE0": 3.47, "HISS": 3.66, "HSE06, relaxed": 3.42}, "a_lower_form_one_hop_away": {"hop": "the vacancy moves", "barrier_in_r²SCAN_eV": 2.13, "formation_energy_eV": {"r²SCAN": 3.46, "HSE06": 3.29, "DD-PBE0": 3.38, "HISS": 3.7, "HSE06, relaxed": 3.28}}}], "level_(+2/0)_from_the_conduction_edge_eV": {"r²SCAN": -0.35, "HSE06": -0.61, "DD-PBE0": -1.05, "HISS": -0.98, "HSE06, relaxed": -0.62}, "that_level_with_the_lower_forms_one_hop_away_eV": {"r²SCAN": 0.61, "HSE06": 0.36, "DD-PBE0": -0.07, "HISS": 0.08, "HSE06, relaxed": 0.33}, "stable_charge_at_the_conduction_edge,_before_any_hop": {"r²SCAN": "0", "HSE06": "0", "DD-PBE0": "0", "HISS": "0", "HSE06, relaxed": "0"}, "those_methods_agree_on_it": true, "levels_with_every_charge_at_the_chosen_site_eV": {"(+2/+1)": {"r²SCAN": -0.12, "HSE06": -0.37, "DD-PBE0": -0.83, "HISS": -0.8, "HSE06, relaxed": -0.41}, "(+1/0)": {"r²SCAN": -0.57, "HSE06": -0.84, "DD-PBE0": -1.28, "HISS": -1.17, "HSE06, relaxed": -0.84}}, "correlation_energy_U_there,_the_second_electron's_level_less_the_first's_eV": {"r²SCAN": -0.45, "HSE06": -0.47, "DD-PBE0": -0.45, "HISS": -0.37, "HSE06, relaxed": -0.43}, "notes": ["In r²SCAN, HSE06, HISS and relaxed HSE06, the other charge is the stable one after that hop."], "note_on_the_runs": "A run of rough relaxations has up to four, with the time of all and the steps of the longest.", "run_times": ["rough r²SCAN relaxations of a search, in our DFT code, 36 runs (149 to 150 atoms): 49 to 2,240 s each on 4 vCPUs (AMD EPYC, Intel Xeon).", "relaxations with a learned potential, and not DFT, 2 runs (149 atoms): 2 to 4 s each on one shared H100.", "r²SCAN relaxation and single point, in our DFT code, 4 runs (149 to 150 atoms): 208 to 385 s each on 8 vCPUs (Intel Xeon).", "single points in HSE06, DD-PBE0, HISS, with the search for lower states, in our DFT code, 3 runs (149 atoms): 43 to 123 s each on one H100.", "HSE06 relaxation and single point, in our DFT code, 3 runs (149 atoms): 20 to 47 s each on one H100.", "the molecule O₂ in each method, in our DFT code (2 atoms): 270 s on 8 vCPUs (AMD EPYC).", "r²SCAN force constants by finite differences, in our DFT code (150 atoms): 197 s on 8 vCPUs (Intel Xeon).", "rough r²SCAN relaxations of a search, in our DFT code (150 atoms): 8 s on one H200.", "r²SCAN relaxation and single point, in our DFT code (150 atoms): 10 s on one H200.", "single points in HSE06, DD-PBE0, HISS, with the search for lower states, in our DFT code (150 atoms): 32 s on one H200.", "HSE06 relaxation and single point, in our DFT code (150 atoms): 17 s on one H200.", "single points in r²SCAN, HSE06, DD-PBE0, HISS, with the search for lower states, in our DFT code (150 atoms): 103 s on one H200.", "single points in HSE06, with the search for lower states, in our DFT code (150 atoms): 28 s on one H200."]}